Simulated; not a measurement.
{"formula": "Cs2KAcCl6", "space_group": "P2_1/c", "property": "Bader charges", "method": {"name": "r²SCAN+rVV10, with Bader's analysis of the density", "program": "our DFT code", "known_error": "In our tests on over 100 crystals, our DFT code's and VASP's mean charges of an element differed by 0.01 e in the median, and by about 0.3 e at most, in perchlorates, where our DFT code's match a calculation with all the electrons."}, "notes": ["A Bader charge is not an oxidation state: in a salt it's usually smaller, and in an alloy it also counts how the atoms share the space.", "Our own script averages the atoms' charges, and gives any maximum of the density on a bond between two like atoms of a non-metal or metalloid to those atoms.", "The values leave out spin–orbit coupling.", "The remaining notes are on the crystal's structure and ground state.", "The gap of a halide in r²SCAN+rVV10 is typically 25 to 35% too narrow, by our tests."], "structure": {"cell": {"a": 7.815, "b": 8.325, "c": 13.683, "beta": 123.83}, "sites": [["Cs", "4e", 0.2259, 0.0685, 0.7498], ["K", "2a", 0, 0, 0], ["Ac", "2d", 0.5, 0, 0.5], ["Cl", "4e", 0.1552, 0.1884, 0.4552], ["Cl", "4e", 0.2658, 0.7099, 0.4513], ["Cl", "4e", 0.3494, 0.0275, 0.2562]], "relaxed_in": "r²SCAN+rVV10", "starting_structure": "a calculated one from the Alexandria database"}, "values": {"mean_charges_e": {"Cs": 0.88, "K": 0.86, "Ac": 2.25, "Cl": -0.81}, "mean_basin_volumes_Å3": {"Cs": 40.1, "K": 20.7, "Ac": 24.2, "Cl": 38.9}}, "ground_state": {"method": "r²SCAN+rVV10", "program": "our DFT code", "energy_above_hull_meV_per_atom": 46, "magnetic_order": "none"}, "notes_on_the_results": {"notes": ["The basins leave out 3% of the cell, where the density is under 0.001 electrons per bohr³."]}, "run_times": {"this_property": ["Our DFT code, r²SCAN+rVV10 single point with Bader charges (20 atoms, 60 k-points): 33 s on 16 vCPUs (Intel Xeon)."]}}